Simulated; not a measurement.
{"formula": "Zn3InGaO6", "space_group": "R3m", "property": "point defect", "of": {"defect": "Li on Zn's site", "site": ["Zn", "3a", 0, 0, 0.1243]}, "method": {"name": "HSE06 supercell at one k-point, with the atoms held where r²SCAN left them after a search in PBEsol, and corrected for its size", "program": "VASP 6.6.1, with our DFT code for the band gap and the permittivities, and pydefect 0.10.1 for the correction", "known_error": "Only two deep acceptors' levels were checked, which were 0.06 and 0.13 eV deeper than measured; it binds localised holes less deeply than our study in r²SCAN, by up to 2 eV in the widest gaps."}, "notes": ["This Li has no valence electron left to give once the defect's charge is −1, so at +1 the further holes are on the host's atoms. Only the nearest neighbours are listed, so longer bonds may be left out.", "The remaining notes are on the crystal's structure and ground state.", "The gap of an oxide of Zn, Cd, In or tetravalent Sn in r²SCAN is often half the real one."], "caution": "Some of these results are doubtful; see the notes after them.", "structure": {"cell": {"a": 3.288, "c": 41.393}, "sites": [["Zn", "3a", 0, 0, 0], ["Zn", "3a", 0, 0, 0.1243], ["Zn", "3a", 0, 0, 0.5197], ["In", "3a", 0, 0, 0.2599], ["Ga", "3a", 0, 0, 0.3955], ["O", "3a", 0, 0, 0.0624], ["O", "3a", 0, 0, 0.1719], ["O", "3a", 0, 0, 0.3481], ["O", "3a", 0, 0, 0.4431], ["O", "3a", 0, 0, 0.5671], ["O", "3a", 0, 0, 0.9528]], "relaxed_in": "r²SCAN", "starting_structure": "a calculated one from the Materials Project"}, "values": {"host_band_gap_eV": 2.8, "stable_charges": [1, 0, -1], "transition_levels": [{"charges": "+1/0", "above_valence_band_eV": 0.4, "below_conduction_band_eV": 2.39}, {"charges": "0/-1", "above_valence_band_eV": 0.43, "below_conduction_band_eV": 2.37}]}, "ground_state": {"method": "r²SCAN", "program": "our DFT code", "energy_above_hull_meV_per_atom": 14, "magnetic_order": "none"}, "notes_on_the_results": {"notes": ["Charges from +1 to −1 were calculated, in a supercell of 99 atoms whose images lie 9.9 Å apart. There, at one mean-value k-point, away from Γ, VASP relaxed eleven defect structures with PBEsol, and then, with r²SCAN, the best at each charge that the defect held. A relaxation stops, often at its first step in the second functional, once it is predicted to gain under 4 meV more in the first or 8 meV in the second, and that gain is counted. One that runs out of steps may have up to 50 meV left. The size correction (after Kumagai and Oba) uses a static permittivity of 9.6 to 11.5 by axis. Of three sites it is on the one that is lowest at a charge of −1, by 0.03 and 0.20 eV in PBEsol. Its other charges were started only there, and on another site its levels may differ.", "VASP then ran HSE06 on three of the defect's structures and on the perfect cell, with the atoms held. Those are the states that were stable in r²SCAN or might become so, and the hybrid hasn't tested any other charge. The valence-band top is the perfect cell's highest level, moved by r²SCAN's step from its k-point to the true top, and the gap of 2.8 eV is HSE06's by our DFT code.", "As the Fermi level rises through the gap, the defect's charge goes from +1 to 0, then −1. (+1/0) lies 0.40 eV above the valence-band top and 2.39 eV below the conduction-band bottom. (0/−1) lies 0.43 eV above the valence-band top and 2.37 eV below the conduction-band bottom.", "Counting from the valence-band top, the study from r²SCAN's energies, in the same gap, has (+1/0) unsettled at 0.05 eV; (0/−1) at 0.65 eV. That study's energy at a charge of 0 isn't plain r²SCAN's, whose self-interaction tends to spread a carrier. The trapped hole's energy is taken from its orbital, as calculated in the same structure without that carrier.", "At a charge of −1, it has 4 O at 1.97 to 2.00 Å, where Zn had 4 O at 1.99 Å. At a charge of 0, with one unpaired electron and 78% of the atoms' spin on one O, it has 4 O at 1.93 to 2.22 Å, where Zn had 4 O at 1.99 Å (of which 1 O is now 2.49 Å away), and lies 0.3 Å off the site. At a charge of +1, it has 5 O at 1.88 to 2.17 Å, where Zn had 4 O at 1.99 Å, and lies 0.4 Å off the site, and 2 O atoms have moved 0.8 Å off their sites, and two O have formed a bond of 1.56 Å.", "At a charge of +1, HSE06 leaves a force of 1.1 eV/Å, net of any in the perfect cell, on an atom, so that state might gain up to some tenths of an eV by relaxing. With self-interaction taken out, the study in r²SCAN traps a hole 0.65 eV from the valence-band top, at a charge of 0. Methods can differ by half an eV or more on such a carrier, even on one structure.", "The charge 0 is stable by only 0.01 eV, which is within this method's error, so it may not be stable at all. HSE06 often makes so wide a gap too narrow, by a few tenths of an eV or, in the widest, by over 2 eV, so levels may lie further from one edge or both than is given, and one just inside the true gap may be missed."]}, "run_times": {"this_property": ["Our DFT code, r²SCAN single point (11 atoms, 100 k-points): 7 s on 4 vCPUs (Intel Xeon Platinum 8488C).", "Our DFT code, HSE06 single point with band energies (11 atoms, 100 k-points, bands at 1 k-point): 48 s on 16 vCPUs (AMD EPYC).", "Our DFT code, r²SCAN single point with band energies (11 atoms, 169 k-points, bands at 4 k-points): 10 s on 4 vCPUs (AMD EPYC).", "Our DFT code, r²SCAN DFPT Γ-point phonons, permittivity and Born charges with their ground state (11 atoms, 128 k-points, further k-points of its own for the field's response): 62 s on 16 vCPUs (AMD EPYC).", "pydefect, finite-size charge corrections, 18 runs: 2 to 6 s each on 4 vCPUs, summing to 47 s.", "Its runs, timed or not, include those on the perfect crystal, and the semilocal search for the defect's structures."]}}